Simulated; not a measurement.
{"material": "amorphous LaPO₄ on 4H-SiC", "family": "amorphous insulators on GaN and silicon carbide", "design": {"channel": "4H-SiC", "host": "La", "guest": "P", "share": 0.5, "nitrogen": 0}, "what": "one periodic stack of amorphous LaPO₄ and 4H-SiC(0001), with two interfaces", "formula": "La16C120H24O76P16Si120", "method": "Quenched from the melt with the learned potential PET-MAD, and partly relaxed in r²SCAN with the channel's inner planes held. The barriers use this stack's line-up, HSE06 edges for the channel, and dielectric-dependent PBE0 edges for the vibrating glass. The channel is two mirrored halves, whose backs are capped with hydrogen and face each other across a gap.", "check_against_measurements": {"summary": "Barriers for holes were compared with 18 photoemission values from three groups, mostly of simple oxides on GaN. A change of insulator within one group's values was 0.63 eV off, against 1.03 eV for predicting no change, but among the metal oxides alone it was hardly better than predicting no change. Barriers for electrons failed the same check (1.6 eV off, no better than no change), and oxynitrides, the interface's own dipole and the other properties are unchecked.", "properties": {"barrier for holes": {"bar": "missed, with an error in a change of 0.63 eV, where 0.5 was allowed and predicting no change gives 1.03", "least_change_taken_as_resolved": "0.65 eV"}}, "failed": {"barrier for electrons": "an error in a change of 1.63 eV, against a bar of 0.50 and 1.60 for predicting no change"}}, "known_limit": "Against 12 measured cases on GaN and SiC, ten of this method's conduction edges were within about 0.8 eV, as often high as low. MgO's was about 3 eV too low, and that of an oxide of Al and Ti 1.5 eV too high. So a change in the barrier for electrons between insulators was no better than predicting none.", "caveats": ["By our own rule, a cell is partly crystallised if its cations' strongest Bragg peak is over half a perfect crystal's. Glassy ones have 0.15 to 0.4 of it, and some lie between.", "The hybrid's gaps of these glasses can miss those of real films by about 2 eV either way. Silica's is 9.9 eV against a measured 8.9 (Afanas'ev and Stesmans, 2000), and MgO's barriers on GaN are 2.3 eV for holes and 0.1 for electrons, against a measured 1.2 and 2.8 (Supardan and colleagues, 2019)."], "quench_ps": 13.8, "partly_crystallised": false, "strongest_bragg_peak_of_the_cations": 0.24, "barriers_ev": {"electrons": 2.03, "holes": 2.33}, "r2scan_gap_at_one_k_point_ev": 2.471, "largest_force_left_ev_angstrom": 1.645, "structure_from_learned_potential": {"lattice_angstrom": [[9.228, 5.328, 0.0], [-9.228, 5.328, 0.0], [0.0, 0.0, 46.058]], "sites_fractional": [["Si", 0.9987, 0.5004, 0.5925], ["Si", 0.165, 0.8335, 0.5914], ["Si", 0.0012, 0.0025, 0.5966], ["Si", 0.1663, 0.3368, 0.5961], ["Si", 0.3302, 0.6668, 0.5934], ["Si", 0.3338, 0.1694, 0.5954], ["Si", 0.4976, 0.5002, 0.5953], ["Si", 0.665, 0.832, 0.5958], ["Si", 0.4994, 0.0017, 0.595], ["Si", 0.6659, 0.3335, 0.5952], ["Si", 0.8357, 0.6706, 0.5965], ["Si", 0.8304, 0.1676, 0.5967], ["C", 0.1658, 0.6669, 0.5794], ["C", 0.332, 0.0017, 0.5813], ["C", 0.1671, 0.1693, 0.5823], ["C", 0.3321, 0.5021, 0.5814], ["C", 0.4989, 0.8327, 0.5819], ["C", 0.4992, 0.3338, 0.5814], ["C", 0.6676, 0.6677, 0.5821], ["C", 0.8321, 0.0005, 0.583], ["C", 0.6663, 0.1676, 0.5812], ["C", 0.8327, 0.5025, 0.5817], ["C", 0.9992, 0.8357, 0.5813], ["C", 0.9976, 0.3329, 0.5816], ["Si", 0.1666, 0.6663, 0.5391], ["Si", 0.3334, 0.0011, 0.5401], ["Si", 0.1668, 0.1672, 0.5409], ["Si", 0.333, 0.5002, 0.5404], ["Si", 0.5002, 0.833, 0.5404], ["Si", 0.4996, 0.3331, 0.5405], ["Si", 0.6671, 0.667, 0.5408], ["Si", 0.833, 0.0, 0.5411], ["Si", 0.667, 0.167, 0.5405], ["Si", 0.8328, 0.5004, 0.5404], ["Si", 0.9992, 0.8338, 0.5402], ["Si", 0.9991, 0.3326, 0.5405], ["C", 0.1667, 0.5, 0.5268], ["C", 0.3333, 0.8333, 0.5268], ["C", 0.1667, 1.0, 0.5268], ["C", 0.3333, 0.3333, 0.5268], ["C", 0.5, 0.6667, 0.5268], ["C", 0.5, 0.1667, 0.5268], ["C", 0.6667, 0.5, 0.5268], ["C", 0.8333, 0.8333, 0.5268], ["C", 0.6667, 1.0, 0.5268], ["C", 0.8333, 0.3333, 0.5268], ["C", 0.0, 0.6667, 0.5268], ["C", 0.0, 0.1667, 0.5268], ["Si", 0.1667, 0.5, 0.4857], ["Si", 0.3333, 0.8333, 0.4857], ["Si", 0.1667, 1.0, 0.4857], ["Si", 0.3333, 0.3333, 0.4857], ["Si", 0.5, 0.6667, 0.4857], ["Si", 0.5, 0.1667, 0.4857], ["Si", 0.6667, 0.5, 0.4857], ["Si", 0.8333, 0.8333, 0.4857], ["Si", 0.6667, 1.0, 0.4857], ["Si", 0.8333, 0.3333, 0.4857], ["Si", 0.0, 0.6667, 0.4857], ["Si", 0.0, 0.1667, 0.4857], ["C", 0.1667, 0.6667, 0.472], ["C", 0.3333, 0.0, 0.472], ["C", 0.1667, 0.1667, 0.472], ["C", 0.3333, 0.5, 0.472], ["C", 0.5, 0.8333, 0.472], ["C", 0.5, 0.3333, 0.472], ["C", 0.6667, 0.6667, 0.472], ["C", 0.8333, 0.0, 0.472], ["C", 0.6667, 0.1667, 0.472], ["C", 0.8333, 0.5, 0.472], ["C", 0.0, 0.8333, 0.472], ["C", 0.0, 0.3333, 0.472], ["Si", 0.1667, 0.6667, 0.431], ["Si", 0.3333, 0.0, 0.431], ["Si", 0.1667, 0.1667, 0.431], ["Si", 0.3333, 0.5, 0.431], ["Si", 0.5, 0.8333, 0.431], ["Si", 0.5, 0.3333, 0.431], ["Si", 0.6667, 0.6667, 0.431], ["Si", 0.8333, 0.0, 0.431], ["Si", 0.6667, 0.1667, 0.431], ["Si", 0.8333, 0.5, 0.431], ["Si", 0.0, 0.8333, 0.431], ["Si", 0.0, 0.3333, 0.431], ["C", 1.0, 0.5, 0.4174], ["C", 0.1667, 0.8333, 0.4174], ["C", 0.0, 0.0, 0.4174], ["C", 0.1667, 0.3333, 0.4174], ["C", 0.3333, 0.6667, 0.4174], ["C", 0.3333, 0.1667, 0.4174], ["C", 0.5, 0.5, 0.4174], ["C", 0.6667, 0.8333, 0.4174], ["C", 0.5, 1.0, 0.4174], ["C", 0.6667, 0.3333, 0.4174], ["C", 0.8333, 0.6667, 0.4174], ["C", 0.8333, 0.1667, 0.4174], ["Si", 1.0, 0.5, 0.3763], ["Si", 0.1667, 0.8333, 0.3763], ["Si", 0.0, 0.0, 0.3763], ["Si", 0.1667, 0.3333, 0.3763], ["Si", 0.3333, 0.6667, 0.3763], ["Si", 0.3333, 0.1667, 0.3763], ["Si", 0.5, 0.5, 0.3763], ["Si", 0.6667, 0.8333, 0.3763], ["Si", 0.5, 1.0, 0.3763], ["Si", 0.6667, 0.3333, 0.3763], ["Si", 0.8333, 0.6667, 0.3763], ["Si", 0.8333, 0.1667, 0.3763], ["C", 0.1667, 0.6667, 0.3626], ["C", 0.3333, 0.0, 0.3626], ["C", 0.1667, 0.1667, 0.3626], ["C", 0.3333, 0.5, 0.3626], ["C", 0.5, 0.8333, 0.3626], ["C", 0.5, 0.3333, 0.3626], ["C", 0.6667, 0.6667, 0.3626], ["C", 0.8333, 0.0, 0.3626], ["C", 0.6667, 0.1667, 0.3626], ["C", 0.8333, 0.5, 0.3626], ["C", 0.0, 0.8333, 0.3626], ["C", 0.0, 0.3333, 0.3626], ["H", 0.1667, 0.6667, 0.3394], ["H", 0.3333, 0.0, 0.3394], ["H", 0.1667, 0.1667, 0.3394], ["H", 0.3333, 0.5, 0.3394], ["H", 0.5, 0.8333, 0.3394], ["H", 0.5, 0.3333, 0.3394], ["H", 0.6667, 0.6667, 0.3394], ["H", 0.8333, 0.0, 0.3394], ["H", 0.6667, 0.1667, 0.3394], ["H", 0.8333, 0.5, 0.3394], ["H", 0.0, 0.8333, 0.3394], ["H", 0.0, 0.3333, 0.3394], ["Si", 0.0049, 0.507, 0.0], ["Si", 0.1703, 0.8366, 0.999], ["Si", 1.0, 0.0015, 0.0015], ["Si", 0.1641, 0.3312, 0.9985], ["Si", 0.3353, 0.6675, 0.9992], ["Si", 0.3339, 0.1663, 0.9992], ["Si", 0.5033, 0.5008, 0.9978], ["Si", 0.6681, 0.8356, 0.0025], ["Si", 0.4963, 1.0, 0.9999], ["Si", 0.6713, 0.3346, 0.9991], ["Si", 0.8346, 0.6732, 0.0008], ["Si", 0.8301, 0.1709, 0.9996], ["C", 0.1717, 0.6705, 0.014], ["C", 0.3327, 0.0012, 0.0147], ["C", 0.1666, 0.1671, 0.0137], ["C", 0.3341, 0.499, 0.0123], ["C", 0.5005, 0.8336, 0.0138], ["C", 0.5038, 0.335, 0.0126], ["C", 0.6667, 0.6678, 0.0144], ["C", 0.8341, 0.0056, 0.0142], ["C", 0.666, 0.1683, 0.014], ["C", 0.8339, 0.5043, 0.0131], ["C", 0.0014, 0.8355, 0.0142], ["C", 0.9987, 0.3349, 0.0133], ["Si", 0.1682, 0.6676, 0.0544], ["Si", 0.3329, 0.0001, 0.0546], ["Si", 0.1668, 0.1667, 0.0544], ["Si", 0.3334, 0.4997, 0.0537], ["Si", 0.4993, 0.8329, 0.0546], ["Si", 0.501, 0.3336, 0.0538], ["Si", 0.6663, 0.6661, 0.0548], ["Si", 0.8337, 0.0018, 0.0549], ["Si", 0.6664, 0.1672, 0.0546], ["Si", 0.833, 0.5008, 0.0543], ["Si", 0.0007, 0.8337, 0.0548], ["Si", 0.9998, 0.3334, 0.0542], ["C", 0.1667, 0.5, 0.0682], ["C", 0.3333, 0.8333, 0.0682], ["C", 0.1667, 1.0, 0.0682], ["C", 0.3333, 0.3333, 0.0682], ["C", 0.5, 0.6667, 0.0682], ["C", 0.5, 0.1667, 0.0682], ["C", 0.6667, 0.5, 0.0682], ["C", 0.8333, 0.8333, 0.0682], ["C", 0.6667, 1.0, 0.0682], ["C", 0.8333, 0.3333, 0.0682], ["C", 0.0, 0.6667, 0.0682], ["C", 0.0, 0.1667, 0.0682], ["Si", 0.1667, 0.5, 0.1093], ["Si", 0.3333, 0.8333, 0.1093], ["Si", 0.1667, 1.0, 0.1093], ["Si", 0.3333, 0.3333, 0.1093], ["Si", 0.5, 0.6667, 0.1093], ["Si", 0.5, 0.1667, 0.1093], ["Si", 0.6667, 0.5, 0.1093], ["Si", 0.8333, 0.8333, 0.1093], ["Si", 0.6667, 1.0, 0.1093], ["Si", 0.8333, 0.3333, 0.1093], ["Si", 0.0, 0.6667, 0.1093], ["Si", 0.0, 0.1667, 0.1093], ["C", 0.1667, 0.6667, 0.123], ["C", 0.3333, 0.0, 0.123], ["C", 0.1667, 0.1667, 0.123], ["C", 0.3333, 0.5, 0.123], ["C", 0.5, 0.8333, 0.123], ["C", 0.5, 0.3333, 0.123], ["C", 0.6667, 0.6667, 0.123], ["C", 0.8333, 0.0, 0.123], ["C", 0.6667, 0.1667, 0.123], ["C", 0.8333, 0.5, 0.123], ["C", 0.0, 0.8333, 0.123], ["C", 0.0, 0.3333, 0.123], ["Si", 0.1667, 0.6667, 0.164], ["Si", 0.3333, 0.0, 0.164], ["Si", 0.1667, 0.1667, 0.164], ["Si", 0.3333, 0.5, 0.164], ["Si", 0.5, 0.8333, 0.164], ["Si", 0.5, 0.3333, 0.164], ["Si", 0.6667, 0.6667, 0.164], ["Si", 0.8333, 0.0, 0.164], ["Si", 0.6667, 0.1667, 0.164], ["Si", 0.8333, 0.5, 0.164], ["Si", 0.0, 0.8333, 0.164], ["Si", 0.0, 0.3333, 0.164], ["C", 1.0, 0.5, 0.1776], ["C", 0.1667, 0.8333, 0.1776], ["C", 0.0, 0.0, 0.1776], ["C", 0.1667, 0.3333, 0.1776], ["C", 0.3333, 0.6667, 0.1776], ["C", 0.3333, 0.1667, 0.1776], ["C", 0.5, 0.5, 0.1776], ["C", 0.6667, 0.8333, 0.1776], ["C", 0.5, 1.0, 0.1776], ["C", 0.6667, 0.3333, 0.1776], ["C", 0.8333, 0.6667, 0.1776], ["C", 0.8333, 0.1667, 0.1776], ["Si", 1.0, 0.5, 0.2187], ["Si", 0.1667, 0.8333, 0.2187], ["Si", 0.0, 0.0, 0.2187], ["Si", 0.1667, 0.3333, 0.2187], ["Si", 0.3333, 0.6667, 0.2187], ["Si", 0.3333, 0.1667, 0.2187], ["Si", 0.5, 0.5, 0.2187], ["Si", 0.6667, 0.8333, 0.2187], ["Si", 0.5, 1.0, 0.2187], ["Si", 0.6667, 0.3333, 0.2187], ["Si", 0.8333, 0.6667, 0.2187], ["Si", 0.8333, 0.1667, 0.2187], ["C", 0.1667, 0.6667, 0.2324], ["C", 0.3333, 0.0, 0.2324], ["C", 0.1667, 0.1667, 0.2324], ["C", 0.3333, 0.5, 0.2324], ["C", 0.5, 0.8333, 0.2324], ["C", 0.5, 0.3333, 0.2324], ["C", 0.6667, 0.6667, 0.2324], ["C", 0.8333, 0.0, 0.2324], ["C", 0.6667, 0.1667, 0.2324], ["C", 0.8333, 0.5, 0.2324], ["C", 0.0, 0.8333, 0.2324], ["C", 0.0, 0.3333, 0.2324], ["H", 0.1667, 0.6667, 0.2556], ["H", 0.3333, 0.0, 0.2556], ["H", 0.1667, 0.1667, 0.2556], ["H", 0.3333, 0.5, 0.2556], ["H", 0.5, 0.8333, 0.2556], ["H", 0.5, 0.3333, 0.2556], ["H", 0.6667, 0.6667, 0.2556], ["H", 0.8333, 0.0, 0.2556], ["H", 0.6667, 0.1667, 0.2556], ["H", 0.8333, 0.5, 0.2556], ["H", 0.0, 0.8333, 0.2556], ["H", 0.0, 0.3333, 0.2556], ["O", 0.9363, 0.5507, 0.7389], ["O", 0.3428, 0.3038, 0.9099], ["La", 0.4649, 0.2348, 0.7401], ["La", 0.632, 0.1476, 0.6645], ["O", 0.4723, 0.6648, 0.739], ["La", 0.0893, 0.7182, 0.7788], ["O", 0.1472, 0.313, 0.9643], ["O", 0.0549, 0.9226, 0.8607], ["O", 0.9847, 0.6383, 0.8248], ["O", 0.3843, 0.2036, 0.8617], ["O", 0.8514, 0.8905, 0.8211], ["P", 0.9228, 0.3399, 0.8132], ["O", 0.1666, 0.9445, 0.7476], ["O", 0.023, 0.5282, 0.6292], ["O", 0.578, 0.6757, 0.6804], ["O", 0.8107, 0.1723, 0.9632], ["O", 0.1639, 0.3462, 0.6306], ["O", 0.3439, 0.1722, 0.6317], ["O", 0.2146, 0.5297, 0.9196], ["P", 0.9631, 0.5549, 0.853], ["O", 0.4049, 0.7582, 0.7859], ["O", 0.5249, 0.5103, 0.9633], ["O", 0.4874, 0.6933, 0.9182], ["O", 0.7635, 0.2981, 0.8111], ["O", 0.6888, 0.6135, 0.8154], ["La", 0.0249, 0.8698, 0.6707], ["O", 0.887, 0.3505, 0.9231], ["La", 0.3282, 0.6295, 0.6962], ["La", 0.6057, 0.3794, 0.8339], ["P", 0.9937, 0.9003, 0.8916], ["O", 0.5631, 0.8941, 0.6767], ["O", 0.8069, 0.4834, 0.8641], ["O", 0.8468, 0.6793, 0.632], ["La", 0.7365, 0.7782, 0.7334], ["O", 0.9654, 0.0261, 0.8986], ["O", 0.669, 0.4832, 0.7331], ["O", 0.3147, 0.7914, 0.9198], ["P", 0.1561, 0.6679, 0.6409], ["P", 0.3604, 0.6378, 0.7638], ["O", 0.2047, 0.2896, 0.8649], ["O", 0.8528, 0.6695, 0.7017], ["O", 0.9699, 0.9827, 0.9657], ["P", 0.3956, 0.0693, 0.8004], ["O", 0.8079, 0.9055, 0.677], ["La", 0.6541, 0.506, 0.6617], ["La", 0.3642, 0.0375, 0.93], ["O", 0.8276, 0.1635, 0.7028], ["O", 0.0453, 0.0813, 0.7718], ["La", 0.0832, 0.2739, 0.9181], ["O", 0.7858, 0.4129, 0.6938], ["La", 0.0942, 0.0849, 0.8269], ["O", 0.0081, 0.0009, 0.6315], ["O", 0.2296, 0.6299, 0.7456], ["O", 0.463, 0.263, 0.6807], ["P", 0.7546, 0.2529, 0.9411], ["P", 0.3254, 0.1447, 0.6653], ["La", 0.078, 0.3371, 0.7501], ["O", 0.2971, 0.6691, 0.6308], ["P", 0.7239, 0.1184, 0.7285], ["O", 0.8792, 0.7548, 0.7772], ["La", 0.0195, 0.2162, 0.6671], ["O", 0.7987, 0.2121, 0.7553], ["O", 0.67, 0.3372, 0.6303], ["O", 0.1107, 0.9078, 0.9126], ["O", 0.6929, 0.8405, 0.967], ["O", 0.9322, 0.2009, 0.8123], ["O", 0.1472, 0.6785, 0.6731], ["O", 0.0096, 0.5214, 0.9661], ["O", 0.2353, 0.9632, 0.8063], ["O", 0.1904, 0.1455, 0.6754], ["O", 0.2316, 0.2005, 0.7351], ["La", 0.0397, 0.6544, 0.926], ["O", 0.674, 0.794, 0.7822], ["O", 0.3325, 0.166, 0.965], ["O", 0.63, 0.1606, 0.9217], ["O", 0.3044, 0.9976, 0.6733], ["O", 0.8287, 0.1713, 0.6321], ["O", 0.4163, 0.2247, 0.7956], ["O", 0.168, 0.8374, 0.9646], ["O", 0.4865, 0.4639, 0.8696], ["O", 0.9832, 0.416, 0.8436], ["O", 0.6517, 0.8194, 0.6322], ["O", 0.498, 0.0689, 0.8236], ["O", 0.8614, 0.7452, 0.8959], ["P", 0.8169, 0.5231, 0.718], ["P", 0.8301, 0.8493, 0.9505], ["O", 0.8367, 0.7038, 0.9647], ["O", 0.4933, 0.4991, 0.6299], ["O", 0.1564, 0.8043, 0.628], ["O", 0.4958, 0.001, 0.6292], ["P", 0.776, 0.76, 0.8009], ["La", 0.6513, 0.0057, 0.7932], ["La", 0.6038, 0.5676, 0.917], ["O", 0.4906, 0.9961, 0.9659], ["O", 0.5918, 0.1299, 0.7187], ["O", 0.4541, 0.0425, 0.7713], ["O", 0.0182, 0.4475, 0.7897], ["P", 0.1067, 0.0472, 0.7443], ["O", 0.3044, 0.4837, 0.775], ["O", 0.6727, 0.9635, 0.7393], ["O", 0.074, 0.631, 0.8759], ["P", 0.3505, 0.3129, 0.8765], ["P", 0.6523, 0.829, 0.666], ["P", 0.3443, 0.6724, 0.9293], ["O", 0.9865, 0.9861, 0.7208], ["O", 0.1566, 0.4051, 0.7025], ["O", 0.6998, 0.3349, 0.9629], ["O", 0.3481, 0.6709, 0.9638]]}, "structure_after_r2scan": {"lattice_angstrom": [[9.228, 5.328, 0.0], [-9.228, 5.328, 0.0], [0.0, 0.0, 46.058]], "sites_fractional": [["Si", 0.9973, 0.4977, 0.5923], ["Si", 0.1636, 0.831, 0.5913], ["Si", 0.9993, 0.9992, 0.5965], ["Si", 0.1653, 0.3339, 0.5957], ["Si", 0.3293, 0.6647, 0.5932], ["Si", 0.3319, 0.1656, 0.5951], ["Si", 0.4962, 0.497, 0.595], ["Si", 0.6629, 0.8286, 0.5955], ["Si", 0.4984, 0.9993, 0.5947], ["Si", 0.6644, 0.3303, 0.5948], ["Si", 0.8335, 0.6674, 0.5964], ["Si", 0.8296, 0.165, 0.5964], ["C", 0.1648, 0.6648, 0.5793], ["C", 0.3307, 0.9989, 0.5812], ["C", 0.1657, 0.1663, 0.5822], ["C", 0.331, 0.5, 0.5813], ["C", 0.4978, 0.8306, 0.5818], ["C", 0.4975, 0.3306, 0.5813], ["C", 0.6659, 0.6652, 0.5819], ["C", 0.8304, 0.9974, 0.5829], ["C", 0.6655, 0.1652, 0.581], ["C", 0.8314, 0.4999, 0.5816], ["C", 0.9979, 0.8329, 0.5813], ["C", 0.9969, 0.3308, 0.5815], ["Si", 0.1665, 0.6661, 0.5391], ["Si", 0.3331, 0.0006, 0.5401], ["Si", 0.1666, 0.1667, 0.5409], ["Si", 0.333, 0.5, 0.5404], ["Si", 0.5, 0.8326, 0.5405], ["Si", 0.4993, 0.3325, 0.5405], ["Si", 0.6669, 0.6666, 0.5408], ["Si", 0.8327, 0.9995, 0.5412], ["Si", 0.6669, 0.1666, 0.5405], ["Si", 0.8326, 0.5, 0.5405], ["Si", 0.999, 0.8334, 0.5403], ["Si", 0.999, 0.3323, 0.5405], ["C", 0.1667, 0.5, 0.5268], ["C", 0.3333, 0.8333, 0.5268], ["C", 0.1667, 1.0, 0.5268], ["C", 0.3333, 0.3333, 0.5268], ["C", 0.5, 0.6667, 0.5268], ["C", 0.5, 0.1667, 0.5268], ["C", 0.6667, 0.5, 0.5268], ["C", 0.8333, 0.8333, 0.5268], ["C", 0.6667, 1.0, 0.5268], ["C", 0.8333, 0.3333, 0.5268], ["C", 0.0, 0.6667, 0.5268], ["C", 0.0, 0.1667, 0.5268], ["Si", 0.1667, 0.5, 0.4857], ["Si", 0.3333, 0.8333, 0.4857], ["Si", 0.1667, 1.0, 0.4857], ["Si", 0.3333, 0.3333, 0.4857], ["Si", 0.5, 0.6667, 0.4857], ["Si", 0.5, 0.1667, 0.4857], ["Si", 0.6667, 0.5, 0.4857], ["Si", 0.8333, 0.8333, 0.4857], ["Si", 0.6667, 1.0, 0.4857], ["Si", 0.8333, 0.3333, 0.4857], ["Si", 0.0, 0.6667, 0.4857], ["Si", 0.0, 0.1667, 0.4857], ["C", 0.1667, 0.6667, 0.472], ["C", 0.3333, 0.0, 0.472], ["C", 0.1667, 0.1667, 0.472], ["C", 0.3333, 0.5, 0.472], ["C", 0.5, 0.8333, 0.472], ["C", 0.5, 0.3333, 0.472], ["C", 0.6667, 0.6667, 0.472], ["C", 0.8333, 0.0, 0.472], ["C", 0.6667, 0.1667, 0.472], ["C", 0.8333, 0.5, 0.472], ["C", 0.0, 0.8333, 0.472], ["C", 0.0, 0.3333, 0.472], ["Si", 0.1667, 0.6667, 0.431], ["Si", 0.3333, 0.0, 0.431], ["Si", 0.1667, 0.1667, 0.431], ["Si", 0.3333, 0.5, 0.431], ["Si", 0.5, 0.8333, 0.431], ["Si", 0.5, 0.3333, 0.431], ["Si", 0.6667, 0.6667, 0.431], ["Si", 0.8333, 0.0, 0.431], ["Si", 0.6667, 0.1667, 0.431], ["Si", 0.8333, 0.5, 0.431], ["Si", 0.0, 0.8333, 0.431], ["Si", 0.0, 0.3333, 0.431], ["C", 1.0, 0.5, 0.4174], ["C", 0.1667, 0.8333, 0.4174], ["C", 0.0, 0.0, 0.4174], ["C", 0.1667, 0.3333, 0.4174], ["C", 0.3333, 0.6667, 0.4174], ["C", 0.3333, 0.1667, 0.4174], ["C", 0.5, 0.5, 0.4174], ["C", 0.6667, 0.8333, 0.4174], ["C", 0.5, 1.0, 0.4174], ["C", 0.6667, 0.3333, 0.4174], ["C", 0.8333, 0.6667, 0.4174], ["C", 0.8333, 0.1667, 0.4174], ["Si", 1.0, 0.5, 0.3763], ["Si", 0.1667, 0.8333, 0.3763], ["Si", 0.0, 0.0, 0.3763], ["Si", 0.1667, 0.3333, 0.3763], ["Si", 0.3333, 0.6667, 0.3763], ["Si", 0.3333, 0.1667, 0.3763], ["Si", 0.5, 0.5, 0.3763], ["Si", 0.6667, 0.8333, 0.3763], ["Si", 0.5, 1.0, 0.3763], ["Si", 0.6667, 0.3333, 0.3763], ["Si", 0.8333, 0.6667, 0.3763], ["Si", 0.8333, 0.1667, 0.3763], ["C", 0.1667, 0.6667, 0.3626], ["C", 0.3333, 0.0, 0.3626], ["C", 0.1667, 0.1667, 0.3626], ["C", 0.3333, 0.5, 0.3626], ["C", 0.5, 0.8333, 0.3626], ["C", 0.5, 0.3333, 0.3626], ["C", 0.6667, 0.6667, 0.3626], ["C", 0.8333, 0.0, 0.3626], ["C", 0.6667, 0.1667, 0.3626], ["C", 0.8333, 0.5, 0.3626], ["C", 0.0, 0.8333, 0.3626], ["C", 0.0, 0.3333, 0.3626], ["H", 0.1667, 0.6667, 0.3394], ["H", 0.3333, 0.0, 0.3394], ["H", 0.1667, 0.1667, 0.3394], ["H", 0.3333, 0.5, 0.3394], ["H", 0.5, 0.8333, 0.3394], ["H", 0.5, 0.3333, 0.3394], ["H", 0.6667, 0.6667, 0.3394], ["H", 0.8333, 0.0, 0.3394], ["H", 0.6667, 0.1667, 0.3394], ["H", 0.8333, 0.5, 0.3394], ["H", 0.0, 0.8333, 0.3394], ["H", 0.0, 0.3333, 0.3394], ["Si", 0.0092, 0.5047, 0.0008], ["Si", 0.1761, 0.8349, 0.9995], ["Si", 0.0076, 0.0011, 0.0016], ["Si", 0.1666, 0.3302, 0.9991], ["Si", 0.3396, 0.666, 0.999], ["Si", 0.3379, 0.1656, 0.9995], ["Si", 0.5037, 0.4971, 0.9982], ["Si", 0.6738, 0.835, 0.9989], ["Si", 0.5021, 0.0008, 0.9998], ["Si", 0.6722, 0.334, 0.9998], ["Si", 0.8402, 0.6713, 0.0015], ["Si", 0.8335, 0.1723, 0.9991], ["C", 0.176, 0.6694, 0.014], ["C", 0.3373, 0.0007, 0.0144], ["C", 0.17, 0.1663, 0.0136], ["C", 0.3367, 0.4983, 0.0122], ["C", 0.5073, 0.8335, 0.0122], ["C", 0.5059, 0.3343, 0.0129], ["C", 0.6711, 0.6688, 0.0122], ["C", 0.8377, 0.004, 0.0114], ["C", 0.67, 0.1686, 0.0139], ["C", 0.8375, 0.5035, 0.0129], ["C", 0.0058, 0.8345, 0.0139], ["C", 0.0012, 0.3331, 0.0134], ["Si", 0.1691, 0.6673, 0.0545], ["Si", 0.3339, 0.9999, 0.0545], ["Si", 0.1673, 0.1664, 0.0546], ["Si", 0.3334, 0.4992, 0.0538], ["Si", 0.5013, 0.8328, 0.0541], ["Si", 0.5009, 0.333, 0.0541], ["Si", 0.6667, 0.6669, 0.0543], ["Si", 0.8336, 0.0013, 0.0542], ["Si", 0.6668, 0.1674, 0.0546], ["Si", 0.8335, 0.5008, 0.0546], ["Si", 0.0016, 0.8336, 0.055], ["Si", 0.0, 0.3331, 0.0543], ["C", 0.1667, 0.5, 0.0682], ["C", 0.3333, 0.8333, 0.0682], ["C", 0.1667, 1.0, 0.0682], ["C", 0.3333, 0.3333, 0.0682], ["C", 0.5, 0.6667, 0.0682], ["C", 0.5, 0.1667, 0.0682], ["C", 0.6667, 0.5, 0.0682], ["C", 0.8333, 0.8333, 0.0682], ["C", 0.6667, 1.0, 0.0682], ["C", 0.8333, 0.3333, 0.0682], ["C", 0.0, 0.6667, 0.0682], ["C", 0.0, 0.1667, 0.0682], ["Si", 0.1667, 0.5, 0.1093], ["Si", 0.3333, 0.8333, 0.1093], ["Si", 0.1667, 1.0, 0.1093], ["Si", 0.3333, 0.3333, 0.1093], ["Si", 0.5, 0.6667, 0.1093], ["Si", 0.5, 0.1667, 0.1093], ["Si", 0.6667, 0.5, 0.1093], ["Si", 0.8333, 0.8333, 0.1093], ["Si", 0.6667, 1.0, 0.1093], ["Si", 0.8333, 0.3333, 0.1093], ["Si", 0.0, 0.6667, 0.1093], ["Si", 0.0, 0.1667, 0.1093], ["C", 0.1667, 0.6667, 0.123], ["C", 0.3333, 0.0, 0.123], ["C", 0.1667, 0.1667, 0.123], ["C", 0.3333, 0.5, 0.123], ["C", 0.5, 0.8333, 0.123], ["C", 0.5, 0.3333, 0.123], ["C", 0.6667, 0.6667, 0.123], ["C", 0.8333, 0.0, 0.123], ["C", 0.6667, 0.1667, 0.123], ["C", 0.8333, 0.5, 0.123], ["C", 0.0, 0.8333, 0.123], ["C", 0.0, 0.3333, 0.123], ["Si", 0.1667, 0.6667, 0.164], ["Si", 0.3333, 0.0, 0.164], ["Si", 0.1667, 0.1667, 0.164], ["Si", 0.3333, 0.5, 0.164], ["Si", 0.5, 0.8333, 0.164], ["Si", 0.5, 0.3333, 0.164], ["Si", 0.6667, 0.6667, 0.164], ["Si", 0.8333, 0.0, 0.164], ["Si", 0.6667, 0.1667, 0.164], ["Si", 0.8333, 0.5, 0.164], ["Si", 0.0, 0.8333, 0.164], ["Si", 0.0, 0.3333, 0.164], ["C", 1.0, 0.5, 0.1776], ["C", 0.1667, 0.8333, 0.1776], ["C", 0.0, 0.0, 0.1776], ["C", 0.1667, 0.3333, 0.1776], ["C", 0.3333, 0.6667, 0.1776], ["C", 0.3333, 0.1667, 0.1776], ["C", 0.5, 0.5, 0.1776], ["C", 0.6667, 0.8333, 0.1776], ["C", 0.5, 1.0, 0.1776], ["C", 0.6667, 0.3333, 0.1776], ["C", 0.8333, 0.6667, 0.1776], ["C", 0.8333, 0.1667, 0.1776], ["Si", 1.0, 0.5, 0.2187], ["Si", 0.1667, 0.8333, 0.2187], ["Si", 0.0, 0.0, 0.2187], ["Si", 0.1667, 0.3333, 0.2187], ["Si", 0.3333, 0.6667, 0.2187], ["Si", 0.3333, 0.1667, 0.2187], ["Si", 0.5, 0.5, 0.2187], ["Si", 0.6667, 0.8333, 0.2187], ["Si", 0.5, 1.0, 0.2187], ["Si", 0.6667, 0.3333, 0.2187], ["Si", 0.8333, 0.6667, 0.2187], ["Si", 0.8333, 0.1667, 0.2187], ["C", 0.1667, 0.6667, 0.2324], ["C", 0.3333, 0.0, 0.2324], ["C", 0.1667, 0.1667, 0.2324], ["C", 0.3333, 0.5, 0.2324], ["C", 0.5, 0.8333, 0.2324], ["C", 0.5, 0.3333, 0.2324], ["C", 0.6667, 0.6667, 0.2324], ["C", 0.8333, 0.0, 0.2324], ["C", 0.6667, 0.1667, 0.2324], ["C", 0.8333, 0.5, 0.2324], ["C", 0.0, 0.8333, 0.2324], ["C", 0.0, 0.3333, 0.2324], ["H", 0.1667, 0.6667, 0.2556], ["H", 0.3333, 0.0, 0.2556], ["H", 0.1667, 0.1667, 0.2556], ["H", 0.3333, 0.5, 0.2556], ["H", 0.5, 0.8333, 0.2556], ["H", 0.5, 0.3333, 0.2556], ["H", 0.6667, 0.6667, 0.2556], ["H", 0.8333, 0.0, 0.2556], ["H", 0.6667, 0.1667, 0.2556], ["H", 0.8333, 0.5, 0.2556], ["H", 0.0, 0.8333, 0.2556], ["H", 0.0, 0.3333, 0.2556], ["O", 0.9269, 0.5087, 0.7372], ["O", 0.3483, 0.2544, 0.9073], ["La", 0.4318, 0.1935, 0.7376], ["La", 0.6326, 0.1415, 0.664], ["O", 0.4601, 0.6318, 0.7405], ["La", 0.0698, 0.6844, 0.7789], ["O", 0.1504, 0.3096, 0.9646], ["O", 0.9938, 0.9209, 0.8673], ["O", 0.962, 0.6146, 0.8247], ["O", 0.3255, 0.1729, 0.8533], ["O", 0.8644, 0.8374, 0.8192], ["P", 0.9036, 0.3125, 0.8157], ["O", 0.1809, 0.9559, 0.7461], ["O", 0.0219, 0.5246, 0.629], ["O", 0.5645, 0.6612, 0.6798], ["O", 0.813, 0.1767, 0.962], ["O", 0.1631, 0.3417, 0.6304], ["O", 0.3377, 0.1617, 0.6315], ["O", 0.2174, 0.5284, 0.9199], ["P", 0.9294, 0.5324, 0.8532], ["O", 0.4074, 0.7299, 0.788], ["O", 0.5222, 0.5011, 0.9634], ["O", 0.4898, 0.669, 0.9174], ["O", 0.7444, 0.2692, 0.812], ["O", 0.6668, 0.5733, 0.8092], ["La", 0.016, 0.8556, 0.6697], ["O", 0.8793, 0.3577, 0.9229], ["La", 0.3246, 0.6321, 0.6976], ["La", 0.5746, 0.3451, 0.83], ["P", 0.9773, 0.8968, 0.8991], ["O", 0.5582, 0.8845, 0.6763], ["O", 0.7705, 0.4665, 0.8626], ["O", 0.8408, 0.6721, 0.632], ["La", 0.7246, 0.7544, 0.7314], ["O", 0.9268, 0.9949, 0.9149], ["O", 0.658, 0.4421, 0.731], ["O", 0.3334, 0.7901, 0.9184], ["P", 0.1545, 0.6639, 0.6407], ["P", 0.3521, 0.6094, 0.7657], ["O", 0.1708, 0.2664, 0.8731], ["O", 0.8479, 0.6445, 0.7026], ["O", 0.9907, 0.9765, 0.964], ["P", 0.3725, 0.0347, 0.7986], ["O", 0.7984, 0.8854, 0.6771], ["La", 0.6477, 0.4939, 0.6612], ["La", 0.3673, 0.0309, 0.9314], ["O", 0.83, 0.1492, 0.7051], ["O", 0.0279, 0.0525, 0.7723], ["La", 0.0648, 0.2797, 0.9213], ["O", 0.7851, 0.3934, 0.6904], ["La", 0.0779, 0.0587, 0.8246], ["O", 0.0042, 0.9954, 0.6315], ["O", 0.2246, 0.6149, 0.7481], ["O", 0.4569, 0.2506, 0.6803], ["P", 0.7489, 0.2541, 0.9412], ["P", 0.3196, 0.132, 0.6649], ["La", 0.059, 0.3311, 0.747], ["O", 0.2957, 0.6664, 0.6307], ["P", 0.7144, 0.0948, 0.729], ["O", 0.8611, 0.7099, 0.7719], ["La", 0.019, 0.2102, 0.666], ["O", 0.7834, 0.1789, 0.7571], ["O", 0.6663, 0.3307, 0.63], ["O", 0.1063, 0.9018, 0.9137], ["O", 0.7218, 0.8427, 0.9592], ["O", 0.9163, 0.1756, 0.8172], ["O", 0.1438, 0.6736, 0.6729], ["O", 0.013, 0.512, 0.9666], ["O", 0.2132, 0.9255, 0.8051], ["O", 0.1846, 0.1317, 0.6754], ["O", 0.2029, 0.1933, 0.7343], ["La", 0.0572, 0.6475, 0.9276], ["O", 0.6837, 0.7852, 0.7813], ["O", 0.3379, 0.1654, 0.965], ["O", 0.627, 0.165, 0.9208], ["O", 0.3, 0.986, 0.6733], ["O", 0.8286, 0.1674, 0.6319], ["O", 0.3872, 0.1867, 0.7923], ["O", 0.1769, 0.8335, 0.9647], ["O", 0.4549, 0.4294, 0.8681], ["O", 0.9536, 0.3941, 0.8463], ["O", 0.6467, 0.8114, 0.6319], ["O", 0.4755, 0.0459, 0.8228], ["O", 0.8397, 0.7476, 0.9112], ["P", 0.8083, 0.4916, 0.7165], ["P", 0.8605, 0.8486, 0.949], ["O", 0.8539, 0.7079, 0.9616], ["O", 0.4915, 0.4927, 0.6296], ["O", 0.1531, 0.7996, 0.628], ["O", 0.4942, 0.9978, 0.629], ["P", 0.77, 0.7233, 0.7973], ["La", 0.6311, 0.9765, 0.7928], ["La", 0.5658, 0.5023, 0.9171], ["O", 0.5045, 0.0009, 0.9656], ["O", 0.5887, 0.1153, 0.7182], ["O", 0.434, 0.0039, 0.7705], ["O", 0.0016, 0.4183, 0.7923], ["P", 0.0941, 0.0348, 0.7439], ["O", 0.2837, 0.4541, 0.7764], ["O", 0.6533, 0.9357, 0.7378], ["O", 0.0336, 0.6142, 0.8771], ["P", 0.3205, 0.279, 0.8753], ["P", 0.6438, 0.8155, 0.6656], ["P", 0.3563, 0.6678, 0.9289], ["O", 0.9732, 0.9564, 0.721], ["O", 0.1513, 0.4064, 0.7007], ["O", 0.6967, 0.3357, 0.963], ["O", 0.3591, 0.6695, 0.9632]]}, "definitions": "The barrier for holes is the channel's valence edge less the insulator's, and that for electrons is the insulator's conduction edge less the channel's. By our own rule, the glass's valence edge passes over one filled level for every 20 anions, which in oxides usually puts it 0.2 to 0.7 eV under the highest, and with nitrogen can put it further. Its conduction edge passes over up to as many empty levels that are spread over fewer than ten atoms.", "run_times": ["r²SCAN and HSE06 on the channel's crystal (8 atoms): 8 s on 16 vCPUs (Intel Xeon).", "melt, quench and vibrations of the glass with PET-MAD, 6 runs (102 atoms): 2,076 to 2,611 s each on 4 vCPUs (AMD EPYC).", "r²SCAN relaxation of the glass in the DFT code, 6 runs (102 atoms): 250 to 768 s each on 16 vCPUs (AMD EPYC, Intel Xeon).", "levels of the glass in the DFT code, once with HSE06 and twice with dielectric-dependent PBE0, 6 runs (102 atoms): 249 to 305 s each on 16 vCPUs (AMD EPYC).", "melt and quench of the insulator on the channel with PET-MAD, 10 runs (276 atoms): 1,355 to 2,078 s each on 16 vCPUs (AMD EPYC).", "r²SCAN relaxation of the stack in the DFT code, 10 runs (372 atoms): 256 to 1,063 s each on 16 vCPUs (AMD EPYC, Intel Xeon)."]}